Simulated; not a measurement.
{"formula": "Sc3CSbN", "space_group": "P-3m1", "property": "plasma frequency and Fermi velocity", "method": {"name": "r²SCAN", "program": "The DFT code and BoltzTraP2 26.3.1", "known_error": "In our tests on 28 metals, its plasma frequencies missed the measured ones by 13% in the median and were mostly too high, most of all in the magnets Fe and FeSn, at 1.7 and 2.6 times the measured."}, "notes": ["BoltzTraP2 interpolated the bands from 2688 irreducible k-points. The sums over the Fermi surface are at 300 K, without spin–orbit coupling. The plasma frequency is Drude's, unscreened. All electrons are taken to have one mean free path λ, which isn't calculated. Correlations that make electrons heavier are left out."], "values": {"plasma_frequency_eV": 4.02, "rms_fermi_velocity_1e5_m_per_s": 6.7, "resistivity_times_mean_free_path_1e-16_ohm_m2": 24.5, "lowest_plasma_frequency_eV": 0.32, "highest_plasma_frequency_eV": 4.92, "resistivity_times_mean_free_path_along_best_axis_1e-16_ohm_m2": 16.4, "resistivity_times_mean_free_path_along_worst_axis_1e-16_ohm_m2": null}, "structure": {"cell": {"a": 3.332, "c": 19.679}, "sites": [["Sc", "1a", 0, 0, 0], ["Sc", "1b", 0, 0, 0.5], ["Sc", "2d", "1/3", "2/3", 0.1235], ["Sc", "2d", "1/3", "2/3", 0.3733], ["C", "2d", "1/3", "2/3", 0.5736], ["Sb", "2c", 0, 0, 0.2425], ["N", "2d", "1/3", "2/3", 0.9329]], "relaxed_in": "r²SCAN", "starting_structure": "a calculated one from the Open Quantum Materials Database"}, "ground_state": {"method": "r²SCAN", "program": "dft", "energy_above_hull_meV_per_atom": 93, "magnetic_order": "none"}, "notes_on_the_results": {"notes": ["The plasma frequency is 4.92 eV in the ab plane and 0.32 along c, with a root mean square of 4.02. On their own k-mesh, these sums have 0.22 states per eV and atom at the Fermi level.", "The resistivity times λ is 16.4 × 10⁻¹⁶ Ω m² in the ab plane and 1500 along c, with a harmonic mean of 24.5. A product of over 999 isn't given as a value, since it is only rough, and the k-mesh's noise can make it far too low."]}, "run_times": {"this_property": ["r²SCAN single point with band energies (12 atoms, 288 k-points, bands at 54 k-points): 12 s on 4 vCPUs (AMD EPYC).", "r²SCAN single point with band energies, 9 runs (12 atoms, 288 k-points): from 10 s (bands at 165 k-points) to 37 s (bands at 1,344 k-points) on 16 vCPUs (AMD EPYC), summing to 3.3 min.", "BoltzTraP2, band interpolation and Boltzmann transport, 5 runs (12 atoms, 8 bands): from 6 s (165 irreducible k-points) to 51 s (2,688 irreducible k-points) on 4 vCPUs (AMD EPYC), summing to 89 s.", "Together these used 60 vCPU-minutes."]}}